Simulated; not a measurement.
{"stack_from_the_bottom_up": "Mo(110) | NiSi(010)", "subject": "The electrical resistance and the adhesion of a clean, sharp join of two conductors, as at the floor of a via in a chip's wiring.", "series": ["Sharp joins with Mo(110) (what changes is the other conductor, and with it the match of the lattices)", "Sharp joins with NiSi(010) (what changes is the other conductor, and with it the match of the lattices)"], "method": {"structure": "Plane-wave PAW r²SCAN in our DFT code, at 0 K, with a smooth cutoff centred on 480 eV and no spin–orbit coupling. The slab has 144 atoms and 85 Å², with vacuum beyond it and a dipole correction. Its crystals share one plane lattice, at which each bulk was relaxed along the normal. Each lead's outer planes keep that bulk's spacing, and the upper ones move as one block. The rest was relaxed with 10 k-points in the plane and 0.2 eV of Gaussian smearing, without spin.", "search": "The learned potentials PET-MAD-XS and PET-MAD proposed forms, in 360 relaxations and short anneals. Those varied each crystal's translation and twin, and the number of each lead's atoms at its face (by whole formula units), which come from or go to its bulk. 2 of 2 independent searches ended within 0.01 J/m² of PET-MAD's lowest. r²SCAN relaxed 4 forms, and the lowest that kept both leads' crystals whole is given. The faces, their terminations and orientation, and the repeat were chosen, and not searched. The interfaces were kept sharp, so mixing and reaction weren't tried.", "resistance": "Landauer transmission at zero bias between two semi-infinite perfect crystals, from plane-wave PAW DFT in our DFT code, in r²SCAN, PBEsol and LAK (the meta-GGA of Lebeda, Aschebrock and Kümmel), all on one structure. The junction's potential comes from a slab of 276 atoms, with about 15 Å or more of each crystal, k-points that span 38 Å or more, a Gaussian smearing of 0.1 eV and no search for lower electronic states. Each crystal's potential comes from a bulk run of its own. The plane waves fade out smoothly around 480 eV in r²SCAN, 360 eV in PBEsol and 570 eV in LAK. The conductance per area, G, is averaged over the electrons' energies at 300 K, with the atoms at rest, and is summed over 56 inequivalent k-points in r²SCAN, on a fixed mesh of 18×6. With G₁ and G₂ the perfect crystals' ballistic conductances, the specific resistance is 1/G − (1/G₁ + 1/G₂)/2, a formula that takes the arriving electrons' directions to be randomised. 1 fΩ m² is 10⁻¹⁵ Ω m².", "adhesion": "The work of adhesion parts two materials. A bare lead is left with a perfect, pure face, for which any atoms come from or go to its bulk. Each half keeps the stack's plane lattice, and was shaken and relaxed by r²SCAN, with no search for reconstructions. The energies are single points with 22 k-points and 0.15 eV of smearing, extrapolated to none, each with a search for lower electronic states, which tries other magnetic orders in r²SCAN only. PBEsol and RPBE use r²SCAN's structures, scaled evenly to their own mean volume of the two leads."}, "checks_and_errors": {"resistance": "This method missed its lab check. On sharp joins of 27 pairs of elemental metals, the main method differed from the resistances measured in cold, mostly sputtered multilayers by a factor of 1.8 on average, with 16 too high, and several off by over threefold. A magnet counted by a quarter of the sum of its two spins' resistances. Without the 4 pairs that mix most in those samples the mean factor was 1.6. Where two pairs' measurements differ by over 75%, it ordered them rightly 83% of the time. Through a layer of h-BN it was many orders of magnitude under the one measurement, whose transferred sheet may not have been in clean contact. We found no usable measurement for a conducting liner, a residue or a compound's join. As a second code, SIESTA with TBtrans repeated 88 of our smaller junctions in PBEsol, on the same structures and by the same formula. Of those, 53 had a liner or residue, and 81 were drawn at random. It gave no result on 2 more. It hadn't finished 2 more. Our DFT code's whole resistance differed from SIESTA's by a median 1.9%, and by at most 17%.", "adhesion": "Works of adhesion missed our lab check, on 12 similar pairs, nearly all with Cu. Clean cells at 0 K differed from the measurements, most of which were made hot, by 99% of their size on average (10 too high).", "our_tests_of_these_stacks": "In 12 stacks, longer leads with refined k-points moved the resistance by under 4%, but by 9% through graphene. In eight, denser k-points moved the work by under 1%. Relaxing 4 Å more of each lead moved the work by up to 3%, and the resistance by up to 4% in six joins and by 5, 9 and 21% through three crystalline films. In 12 joins drawn at random, a search of twice the effort from another seed found a form over 0.01 J/m² lower once, by 0.02 J/m². Another orientation can change both values far more. ", "limits": "A real join is often rough, mixed or contaminated. A small repeat has no widely spaced misfit dislocations, and fixes the crystals' orientation and strain."}, "layers_in_r²SCAN": {"lower Mo": {"crystal": "bcc", "surface_cells": 12, "principal_strains_in_the_plane_percent": [1.0, -0.3], "strain_along_the_normal_percent": -0.3}, "upper NiSi": {"crystal": "MnP type", "axes_of_its_indices_A": [5.1, 3.3, 5.6], "surface_cells": 3, "principal_strains_in_the_plane_percent": [0.3, -1.0], "strain_along_the_normal_percent": 0.4, "least_angle_between_its_closest_rows_and_those_of_the_crystal_below_deg": 22}, "atoms_added_to_the_lower_and_the_upper_lead's_perfect_face": [0, 0]}, "resistance": {"by_method": {"r²SCAN": {"specific_resistance_fOhm_m2": 1.94, "conductance_per_fOhm_m2": 0.3043, "perfect_crystal's_ballistic_conductance_per_fOhm_m2": {"lower Mo": 1.14, "upper NiSi": 0.552}, "percent_of_channels_reflected": {"lower Mo": 73.4, "upper NiSi": 44.8}, "percent_that_must_reflect_for_want_of_a_channel_at_the_same_wavevector_of_this_cell": {"lower Mo": 52.0, "upper NiSi": 0.0}, "change_in_the_resistance_on_every_other_k_point_percent": 2.1}, "PBEsol": {"specific_resistance_fOhm_m2": 1.84, "conductance_per_fOhm_m2": 0.318, "perfect_crystal's_ballistic_conductance_per_fOhm_m2": {"lower Mo": 1.19, "upper NiSi": 0.565}, "percent_of_channels_reflected": {"lower Mo": 73.3, "upper NiSi": 43.7}, "percent_that_must_reflect_for_want_of_a_channel_at_the_same_wavevector_of_this_cell": {"lower Mo": 53.0, "upper NiSi": 0.0}, "change_in_the_resistance_on_every_other_k_point_percent": 1.2}, "LAK": {"specific_resistance_fOhm_m2": 2.04, "conductance_per_fOhm_m2": 0.2935, "perfect_crystal's_ballistic_conductance_per_fOhm_m2": {"lower Mo": 1.1, "upper NiSi": 0.548}, "percent_of_channels_reflected": {"lower Mo": 73.3, "upper NiSi": 46.4}, "percent_that_must_reflect_for_want_of_a_channel_at_the_same_wavevector_of_this_cell": {"lower Mo": 50.0, "upper NiSi": 0.0}, "change_in_the_resistance_on_every_other_k_point_percent": 3.4}}, "range_across_methods_as_percent_of_their_mean": 10.3, "what_it_adds_to_a_via_of_10_by_10_nm_in_r²SCAN_ohm": 19.4, "specific_resistance_if_the_join_scattered_every_electron_at_random_from_r²SCAN's_leads_fOhm_m2": 1.34}, "adhesion": {"lower Mo | upper NiSi": {"work_of_adhesion_J_m2": {"r²SCAN": 3.95, "PBEsol": 4.19, "RPBE": 3.33}, "work_functions_of_the_parted_faces_in_r²SCAN_eV": {"lower half": 4.5, "upper half": 4.86}}}, "with_copper_for_comparison": {"Cu(111) | Mo(110)": {"specific_resistance_fOhm_m2": {"r²SCAN": 1.46, "PBEsol": 1.39, "LAK": 1.53}, "work_of_adhesion_J_m2": {"r²SCAN": 3.58, "PBEsol": 3.82, "RPBE": 2.85}}, "Cu(111) | NiSi(010)": {"specific_resistance_fOhm_m2": {"r²SCAN": 0.787, "PBEsol": 0.759, "LAK": 0.808}, "work_of_adhesion_J_m2": {"r²SCAN": 2.72, "PBEsol": 2.91, "RPBE": 2.0}}}, "bonds_and_charges_in_r²SCAN": {"lower Mo | upper NiSi": {"spacing_of_the_two_first_layers_A": 2.11, "their_ranges_of_heights_A": [0.23, 0.39], "pairs_of_the_two_materials": {"Mo-Si": {"shortest_A": 2.47, "within_3.07_A": {"per_nm2": 23.6, "mean_A": 2.72}}, "Mo-Ni": {"shortest_A": 2.44, "within_3.3_A": {"per_nm2": 24.8, "mean_A": 2.85}}}, "atoms_at_the_interface": {"lower Mo": {"Mo": {"atoms": 12, "mean_bader_charge_e": 0.15}}, "upper NiSi": {"Ni": {"atoms": 6, "mean_bader_charge_e": -0.54}, "Si": {"atoms": 6, "mean_bader_charge_e": 0.1}}}}, "the leads' deeper relaxed planes": {"lower Mo": {"Mo": {"atoms": 24, "mean_bader_charge_e": 0.02}}, "upper NiSi": {"Ni": {"atoms": 18, "mean_bader_charge_e": -0.53}, "Si": {"atoms": 18, "mean_bader_charge_e": 0.56}}}, "net_bader_charge_e_per_nm2": {"lower Mo": 2.4, "upper NiSi": -2.4}}, "structure": {"about": "The relaxed slab. Its first 24 atoms and its next 36 are perfect crystal, which the lower and the upper lead continue.", "cell_A": [[5.5137, 0.0, 0.0], [0.0, 15.3842, 0.0], [0.0, 0.0, 35.0]], "atoms_A": [["Mo", 3.676, 5.128, 8.72], ["Mo", 2.757, 7.692, 8.72], ["Mo", 1.838, 10.256, 8.72], ["Mo", 0.919, 12.82, 8.72], ["Mo", 0.0, 0.0, 8.72], ["Mo", 4.595, 2.564, 8.72], ["Mo", 0.919, 5.128, 8.72], ["Mo", 0.0, 7.692, 8.72], ["Mo", 4.595, 10.256, 8.72], ["Mo", 3.676, 12.82, 8.72], ["Mo", 2.757, 0.0, 8.72], ["Mo", 1.838, 2.564, 8.72], ["Mo", 4.595, 6.41, 6.5], ["Mo", 3.676, 8.974, 6.5], ["Mo", 2.757, 11.538, 6.5], ["Mo", 1.838, 14.102, 6.5], ["Mo", 0.919, 1.282, 6.5], ["Mo", 0.0, 3.846, 6.5], ["Mo", 1.838, 6.41, 6.5], ["Mo", 0.919, 8.974, 6.5], ["Mo", 0.0, 11.538, 6.5], ["Mo", 4.595, 14.102, 6.5], ["Mo", 3.676, 1.282, 6.5], ["Mo", 2.757, 3.846, 6.5], ["Ni", 3.434, 4.41, 24.192], ["Ni", 3.434, 14.666, 24.192], ["Ni", 3.434, 9.538, 24.192], ["Ni", 4.118, 6.974, 24.192], ["Ni", 4.118, 1.846, 24.192], ["Ni", 4.118, 12.102, 24.192], ["Si", 0.109, 5.284, 24.192], ["Si", 0.109, 0.156, 24.192], ["Si", 0.109, 10.412, 24.192], ["Si", 1.929, 7.848, 24.192], ["Si", 1.929, 2.72, 24.192], ["Si", 1.929, 12.976, 24.192], ["Ni", 0.677, 6.893, 25.871], ["Ni", 0.677, 1.765, 25.871], ["Ni", 0.677, 12.021, 25.871], ["Ni", 1.361, 9.457, 25.871], ["Ni", 1.361, 4.329, 25.871], ["Ni", 1.361, 14.585, 25.871], ["Si", 2.866, 6.019, 25.871], ["Si", 2.866, 0.891, 25.871], ["Si", 2.866, 11.147, 25.871], ["Si", 4.686, 8.583, 25.871], ["Si", 4.686, 3.455, 25.871], ["Si", 4.686, 13.711, 25.871], ["Ni", 3.434, 4.41, 27.55], ["Ni", 3.434, 14.666, 27.55], ["Ni", 3.434, 9.538, 27.55], ["Ni", 4.118, 6.974, 27.55], ["Ni", 4.118, 1.846, 27.55], ["Ni", 4.118, 12.102, 27.55], ["Si", 0.109, 5.284, 27.55], ["Si", 0.109, 0.156, 27.55], ["Si", 0.109, 10.412, 27.55], ["Si", 1.929, 7.848, 27.55], ["Si", 1.929, 2.72, 27.55], ["Si", 1.929, 12.976, 27.55], ["Mo", 0.849, 1.342, 15.378], ["Mo", 5.471, 3.837, 15.421], ["Mo", 4.58, 6.373, 15.313], ["Mo", 3.7, 8.958, 15.488], ["Mo", 2.831, 11.59, 15.269], ["Mo", 1.782, 14.181, 15.358], ["Mo", 3.592, 1.189, 15.343], ["Mo", 2.753, 3.811, 15.258], ["Mo", 1.858, 6.417, 15.472], ["Mo", 0.909, 8.969, 15.355], ["Mo", 0.054, 11.578, 15.352], ["Mo", 4.589, 14.088, 15.349], ["Mo", 1.812, 2.566, 13.142], ["Mo", 0.92, 5.121, 13.174], ["Mo", 0.011, 7.688, 13.176], ["Mo", 4.607, 10.251, 13.177], ["Mo", 3.673, 12.835, 13.139], ["Mo", 2.729, 0.013, 13.145], ["Mo", 4.588, 2.561, 13.157], ["Mo", 3.669, 5.125, 13.162], ["Mo", 2.766, 7.686, 13.206], ["Mo", 1.865, 10.244, 13.178], ["Mo", 0.919, 12.821, 13.15], ["Mo", 5.491, 0.006, 13.146], ["Mo", 2.756, 3.849, 10.941], ["Mo", 1.841, 6.409, 10.949], ["Mo", 0.925, 8.969, 10.955], ["Mo", 0.008, 11.53, 10.95], ["Mo", 4.589, 14.099, 10.941], ["Mo", 3.668, 1.287, 10.94], ["Mo", 5.505, 3.852, 10.946], ["Mo", 4.599, 6.415, 10.955], ["Mo", 3.679, 8.969, 10.953], ["Mo", 2.762, 11.53, 10.94], ["Mo", 1.834, 14.106, 10.935], ["Mo", 0.91, 1.288, 10.935], ["Ni", 3.53, 4.582, 17.516], ["Ni", 3.369, 14.613, 17.565], ["Ni", 1.898, 10.482, 17.253], ["Ni", 4.1, 7.142, 17.647], ["Ni", 4.259, 2.021, 17.535], ["Ni", 4.032, 12.067, 17.6], ["Si", 0.225, 5.473, 17.443], ["Si", 0.016, 0.064, 17.38], ["Si", 5.133, 10.105, 17.447], ["Si", 2.047, 8.104, 17.524], ["Si", 1.99, 2.706, 17.372], ["Si", 1.812, 12.838, 17.427], ["Ni", 0.711, 6.912, 19.204], ["Ni", 0.739, 1.773, 19.091], ["Ni", 0.626, 11.938, 19.152], ["Ni", 1.259, 9.39, 19.333], ["Ni", 1.422, 4.365, 19.115], ["Ni", 1.337, 14.555, 19.106], ["Si", 2.884, 6.09, 19.177], ["Si", 2.896, 0.911, 19.058], ["Si", 2.842, 11.031, 19.258], ["Si", 4.617, 8.591, 19.276], ["Si", 4.767, 3.547, 19.133], ["Si", 4.697, 13.684, 19.116], ["Ni", 3.467, 4.42, 20.827], ["Ni", 3.432, 14.672, 20.783], ["Ni", 3.409, 9.538, 20.948], ["Ni", 4.117, 6.958, 20.92], ["Ni", 4.138, 1.857, 20.775], ["Ni", 4.088, 12.119, 20.849], ["Si", 0.146, 5.284, 20.828], ["Si", 0.121, 0.156, 20.778], ["Si", 0.063, 10.424, 20.925], ["Si", 1.929, 7.831, 20.895], ["Si", 1.951, 2.721, 20.788], ["Si", 1.893, 12.97, 20.791], ["Ni", 0.676, 6.864, 22.545], ["Ni", 0.695, 1.756, 22.482], ["Ni", 0.659, 12.045, 22.526], ["Ni", 1.365, 9.456, 22.557], ["Ni", 1.368, 4.303, 22.51], ["Ni", 1.355, 14.592, 22.486], ["Si", 2.853, 5.994, 22.538], ["Si", 2.887, 0.891, 22.478], ["Si", 2.837, 11.181, 22.535], ["Si", 4.714, 8.573, 22.558], ["Si", 4.693, 3.439, 22.502], ["Si", 4.67, 13.74, 22.493]]}, "run_times": ["r²SCAN relaxation of a bulk crystal, in our DFT code (1 atoms): 5 s on 8 vCPUs (AMD EPYC).", "r²SCAN relaxation of a bulk crystal, in our DFT code (8 atoms): 23 s on 16 vCPUs (AMD EPYC).", "r²SCAN relaxation of the bulk crystals on their common plane lattice, in our DFT code (8 atoms): 40 s on 16 vCPUs (AMD EPYC).", "search for the stack's forms with the learned potentials PET-MAD-XS and PET-MAD, 2 runs (144 atoms): 962 to 1,038 s each on 16 vCPUs (AMD EPYC).", "r²SCAN relaxation of the stack, in our DFT code, 3 runs (144 to 148 atoms): 26 to 41 s each on one H200.", "r²SCAN relaxation of the stack, in our DFT code (146 atoms): 52 s on one H100.", "r²SCAN single point of a strained bulk crystal, in our DFT code (8 atoms): 61 s on 16 vCPUs (AMD EPYC).", "r²SCAN single point, in our DFT code, 3 runs (60 to 144 atoms): 34 to 75 s each on one H200.", "r²SCAN relaxation of one of the parted halves, in our DFT code (60 atoms): 13 s on one H100.", "PBEsol relaxation of a bulk crystal, in our DFT code, 2 runs (1 to 8 atoms): 5 to 32 s each on 16 vCPUs (AMD EPYC).", "PBEsol single point, in our DFT code, 2 runs (60 to 144 atoms): 21 to 34 s each on one H200.", "RPBE relaxation of a bulk crystal, in our DFT code, 2 runs (1 to 8 atoms): 4 to 24 s each on 16 vCPUs (AMD EPYC).", "RPBE single point, in our DFT code, 3 runs (60 to 144 atoms): 24 to 46 s each on one H200.", "r²SCAN relaxation of one of the parted halves, in our DFT code (84 atoms): 9 s on one H200.", "PBEsol single point, in our DFT code (84 atoms): 21 s on one H100.", "r²SCAN transmission in our DFT code (276 atoms): 125 s on one H200.", "PBEsol transmission in our DFT code (276 atoms): 100 s on one H200.", "LAK transmission in our DFT code (276 atoms): 188 s on one H200."]}